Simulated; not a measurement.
{"formula": "Nb5Ga3", "space_group": "I4/mcm", "property": "the formation energy and the cohesive energy", "method": {"name": "the RPA on formation and cohesion, starting from the crystal as relaxed in r²SCAN", "program": "VASP 6.6.1", "as_run": ["VASP calculated the energy by the RPA, with exact exchange, on r²SCAN's orbitals, for the structure that r²SCAN relaxed, and moved no atom."], "by_quantity": ["formation energy, cohesive energy: RPA"], "in_general": "Exact exchange plus correlation in the random-phase approximation (RPA), on r²SCAN's orbitals, for the relaxed crystal, its elements and most free atoms, without vibrations. It takes metals and magnets. In our tests it missed 41 measured formation enthalpies by 0.05 eV per atom on average, and r²SCAN by 0.07. Twelve light insulators' cohesive energies were 0.1 to 0.4 eV per atom below the measurements in Goldzak et al. (2022). VASP gives the exchange and correlation energies. In a second check, our DFT code repeats them for the crystal and most elements, but no free atom. Our own scripts combine and extrapolate runs with several cutoffs, k-meshes, boxes and frozen cores.", "caveats": ["The error is judged from the changes with the k-mesh and from tests against a second program. The cohesive energy's error also has an allowance for the free atoms, which is largest, and partly a guess, for an open d shell. Both errors leave out the RPA's own error.", "The RPA's orbitals, r²SCAN's and not PBEsol's, were chosen here partly because they matched measured energies and volumes slightly better, in tests that may have included this crystal."]}, "notes": ["VASP calculated the energy by the RPA, with exact exchange, on r²SCAN's orbitals, for the structure that r²SCAN relaxed, and moved no atom.", "The exact exchange has a correction for the frozen outer core of Ga, from separate runs with and without those shells in the valence.", "The error is judged from the changes with the k-mesh and from tests against a second program. The cohesive energy's error also has an allowance for the free atoms, which is largest, and partly a guess, for an open d shell. Both errors leave out the RPA's own error. Between two forms of one formula the elements cancel, which usually leaves an error of 0.01 to 0.025 eV per atom. The calculations went as far as 64 k-points for Nb₅Ga₃, with reduced cutoffs on the finest mesh."], "structure": {"cell": {"a": 10.319, "c": 5.053}, "sites": [["Nb", "4b", 0, 0.5, 0.25], ["Nb", "16k", 0.0759, 0.2207, 0], ["Ga", "4a", 0, 0, 0.25], ["Ga", "8h", 0.1652, 0.6652, 0]], "relaxed_in": "r²SCAN", "starting_structure": "a calculated one from the Alexandria database"}, "values": {"formation_energy_by_the_RPA_in_eV_per_atom": -0.41, "cohesive_energy_by_the_RPA_in_eV_per_atom": 5.78}, "notes_on_the_results": {"notes": ["Formation energy by the RPA: −0.41 ± 0.03 eV per atom, from bcc Nb (space group Im-3m) and α-Ga (space group Cmce), whose energies were found beforehand. Solid Nb and Ga are as r²SCAN+rVV10 relaxed them.", "r²SCAN itself gives a formation energy of −0.411 eV per atom.", "Cohesive energy by the RPA: 5.78 ± 0.17 eV per atom, from free atoms, without zero-point motion. For comparison, it gives 7.0 ± 0.3 for bcc Nb and 2.72 for α-Ga, in eV per atom.", "r²SCAN itself gives a cohesive energy of 5.50 eV per atom."], "on_the_method": {"uncertainty_of_the_calculation": {"formation energy": "0.03 eV per atom", "cohesive energy": "0.17 eV per atom"}}}, "run_times": {"this_calculation": ["Choice of k-meshes: 1 s on 4 vCPUs (Intel Xeon).", "VASP, r²SCAN ground state (16 atoms, 648 k-points): 18 min on 16 vCPUs (Intel Xeon).", "VASP, RPA@r²SCAN total energy with its ground state (16 atoms, 2×2×2 k-mesh, 540 eV cutoff, all bands, 360 eV response cutoff): 18 h on 32 vCPUs (AMD EPYC).", "VASP, EXX@r²SCAN energy with its ground state, 2 runs (16 atoms, 4 k-points): 4.2 to 10 min each on 16 vCPUs (AMD EPYC).", "VASP, RPA@r²SCAN total energy at reduced cutoffs with its ground state, 3 runs (16 atoms, 400 eV cutoff, bands to 213 eV, 145 eV response cutoff): from 17 min (2×2×2 k-mesh) to 7.7 h (4×4×4 k-mesh) on 32 vCPUs, summing to 9.5 h.", "Together these used 888 vCPU-hours."]}}